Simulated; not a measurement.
{"formula": "Ra2OsH6", "space_group": "Fm-3m", "property": "band gap", "method": {"name": "HSE06, without phonons or spin–orbit coupling, but for the values that name the coupling", "program": "dft", "known_error": "In our tests on 13 compounds of Ru, Rh or Os without moments, to which it gave under 2.3 eV, HSE06's gap was always wider than the measured one, by 0.35 eV on average."}, "notes": ["If this gap lies between the filled and the empty d levels of Os, excitations within that shell can absorb light far below it.", "The change that spin–orbit coupling makes to the gap is from HSE06 made self-consistent with it.", "The remaining notes are on the crystal's structure and ground state.", "Nearly all the compounds of Ra from which the hull is built are copies of like elements' compounds, so a missing competing phase is likelier than usual."], "structure": {"cell": {"a": 8.281}, "sites": [["Ra", "8c", 0.25, 0.25, 0.25], ["Os", "4a", 0, 0, 0], ["H", "24e", 0.2095, 0, 0]], "relaxed_in": "r²SCAN", "starting_structure": "a guess, made by putting other elements into another crystal's structure, with its cell estimated from like compounds, by learned potentials and a fit to DFT's volumes"}, "values": {"band_gap_eV": 2.94, "gap_type": "indirect", "valence_top_at": "Γ", "conduction_bottom_at": "W", "least_direct_gap_eV": 3.26, "least_direct_gap_at": "W", "band_gap_with_spin_orbit_eV": 2.82, "least_direct_gap_with_spin_orbit_eV": 3.01}, "ground_state": {"method": "r²SCAN", "program": "dft", "energy_above_hull_meV_per_atom": 0, "band_gap_eV": 2.11, "band_gap_with_spin_orbit_eV": 2.02, "magnetic_order": "none"}, "run_times": {"this_property": ["HSE06 single point with band energies, 2 runs (9 atoms, bands at 1 k-point): 9 s (4×4×4 k-mesh) and 13 s (3×3×3 k-mesh) on 16 vCPUs (Intel Xeon).", "HSE06+SOC single point with band energies (9 atoms, 3×3×3 k-mesh, bands at 1 k-point): 84 s on 32 vCPUs (Intel Xeon).", "Together these used 51 vCPU-minutes."]}}